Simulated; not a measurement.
{"formula": "C13H9BrF3N", "space_group": "P2_1/m", "property": "refractive index and optical absorption", "method": {"name": "r²SCAN+rVV10 by independent particles, moved to HSE06's gap, without excitons, local fields, phonons or spin–orbit coupling", "program": "dft", "known_error": "In our tests on three crystals of molecules or rare-gas atoms the refractive index was 6 to 9% too high, partly because their relaxed cells are denser than the measured ones."}, "notes": ["Local fields, which are strong in a molecule or a molecular ion, would lower the index most along its bonds, and can halve the birefringence.", "The onsets rest on HSE06's gap, which is too narrow in such crystals, and leave out excitons, which lower a real edge and so take back much of that error, or reverse it. In our two tests, that gap lay 0.3 and 0.4 eV above the measured edge of absorption.", "The remaining notes are on the crystal's structure and ground state.", "In a crystal of molecules, the gap in r²SCAN+rVV10 was typically 35 to 45% narrower than by G₀W₀ in our tests."], "structure": {"cell": {"a": 7.651, "b": 6.857, "c": 10.684, "beta": 104.66}, "sites": [["C", "2e", 0.018, 0.25, 0.305], ["C", "2e", 0.0709, 0.25, 0.1873], ["C", "2e", 0.0962, 0.25, 0.5256], ["C", "2e", 0.0975, 0.25, 0.7522], ["C", "2e", 0.2219, 0.25, 0.6584], ["C", "2e", 0.6243, 0.25, 0.9386], ["C", "2e", 0.7025, 0.25, 0.179], ["C", "2e", 0.7593, 0.25, 0.067], ["C", "2e", 0.7808, 0.25, 0.4199], ["C", "2e", 0.8294, 0.25, 0.3001], ["C", "2e", 0.8992, 0.25, 0.6692], ["C", "2e", 0.9136, 0.25, 0.5327], ["C", "2e", 0.9448, 0.25, 0.0704], ["H", "2e", 0.2141, 0.25, 0.1928], ["H", "2e", 0.56, 0.25, 0.1753], ["H", "2e", 0.9868, 0.25, -0.0192], ["H", "4f", 0.1238, 0.1223, 0.8149], ["H", "4f", 0.1769, 0.6227, 0.3125], ["H", "4f", 0.3111, 0.123, 0.6706], ["N", "2e", 0.1492, 0.25, 0.418], ["Br", "2e", 0.5353, 0.25, 0.4242], ["F", "2e", 0.4529, 0.25, 0.9488], ["F", "4f", 0.357, 0.5922, 0.1332]], "relaxed_in": "r²SCAN+rVV10", "starting_structure": "a measured one from the Crystallography Open Database"}, "values": {"refractive_index_at_long_wavelengths": 1.83, "electronic_permittivity": 3.34, "refractive_index_at_589_nm": 1.9, "refractive_index_at_589_nm_by_polarisation": {"along b": 1.56, "at 6° from a": 1.99, "nearly perpendicular to the ab plane": 2.1}, "birefringence_at_long_wavelengths": 0.444, "birefringence_at_589_nm": 0.533, "abbe_number": 16, "onset_of_direct_absorption_at_1_per_μm_eV": 3.76, "onset_above_band_gap_eV": 0.09, "onset_of_direct_absorption_at_10_per_μm_eV": 4.01, "direct_absorption_at_589_nm_per_μm": 0, "efficiency_of_an_ideal_solar_cell_0.5_μm_thick_by_direct_absorption_percent": 0.4}, "ground_state": {"method": "r²SCAN+rVV10", "program": "dft", "energy_above_hull_meV_per_atom": 244, "magnetic_order": "none"}, "notes_on_the_results": {"notes": ["Every transition is moved up by 0.72 eV, which makes the least direct gap 3.73 eV, as in HSE06. The band gap in HSE06 is 3.67 eV, and without phonons nothing is absorbed between the two.", "The transition across r²SCAN+rVV10's least direct gap, at Γ, is forbidden or nearly so: its Kane energy 2|p|²/m is under 0.01 eV. The first transition at that point whose mean Kane energy is 1 eV or more lies 0.41 eV higher.", "Some polarisation reaches 1 per μm at 3.74 eV, and at 4.01 eV all of them do, a spread of 0.27 eV. The first polarisation lies at 19° from a and the last along b, 90° apart.", "Up to 11 eV, the mean ε₂, smoothed by 0.1 eV, has 5 peaks, of which the lowest in energy and the most prominent are 2.9 at 4.2 eV, 6.8 at 4.7 eV, 2.9 at 5.5 eV and 2.8 at 6.9 eV.", "The remaining notes are on the crystal's structure and ground state.", "Its volume ends 7% smaller than in the measured structure from which it began. The calculation leaves out thermal and zero-point expansion."]}, "run_times": {"this_property": ["HSE06 single point with band energies (54 atoms, 18 k-points, bands at 7 k-points): 31 s on 16 vCPUs (AMD EPYC).", "r²SCAN+rVV10 single point with independent-particle optics (54 atoms, 36 k-points, 18-point k-mesh for the optics, 225 bands, k·p interpolation between the k-points): 54 s on 16 vCPUs (Intel Xeon).", "r²SCAN+rVV10 single point with independent-particle optics (54 atoms, 36 k-points, 1 k-point for the optics, 76 empty bands): 42 s on 16 vCPUs (Intel Xeon).", "Together these used 34 vCPU-minutes."]}}